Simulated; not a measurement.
{"formula": "C4H8ErNO8", "space_group": "P2_1", "property": "refractive index and optical absorption", "method": {"name": "r²SCAN+rVV10 by independent particles, moved to HSE06's gap, without excitons, local fields, phonons or spin–orbit coupling", "program": "our DFT code"}, "notes": ["The 4f electrons of Er are held in the core, so every transition from or to them is missing, and the real crystal can absorb light below these onsets.", "The onsets share the error of HSE06's gap. In our tests on 19 crystals other than halides to which it gave over 6 eV, HSE06 missed the measured gap, mostly an edge of absorption, by 0.65 eV on average, and was usually too narrow.", "Coordinates of k are in the reciprocal axes of the conventional cell.", "The remaining notes are on the crystal's structure and ground state.", "Er is calculated as trivalent, with its 4f electrons held in the core, so their moment and levels are left out. Its PAW file is pslibrary's, regenerated with an added f projector that was set by agreement with VASP.", "The gap in r²SCAN+rVV10 is usually too narrow, but the 4f levels that are left out, above all Pr's and Tb's, can really lie inside a wide gap, and make the real one narrower still."], "structure": {"cell": {"a": 6.482, "b": 7.34, "c": 8.619, "beta": 92.83}, "sites": [["N", "2a", 0.0646, -0.0026, 0.1662], ["H", "2a", 0.0535, 0.8571, 0.1561], ["H", "2a", 0.078, 0.5541, 0.8524], ["H", "2a", 0.1051, 0.7851, 0.4298], ["H", "2a", 0.1085, 0.031, 0.2802], ["H", "2a", 0.1679, 0.0534, 0.0915], ["H", "2a", 0.2039, 0.3993, 0.2523], ["H", "2a", 0.4437, 0.6056, 0.6317], ["H", "2a", 0.515, 0.9106, 0.0761], ["Er", "2a", 0.3057, 0.0514, 0.7125], ["C", "2a", 0.0377, 0.7331, 0.5352], ["C", "2a", 0.1918, 0.5458, 0.2269], ["C", "2a", 0.4275, 0.4624, 0.5952], ["C", "2a", 0.463, 0.3017, 0.0091], ["O", "2a", 0.0145, 0.6088, 0.188], ["O", "2a", 0.1036, 0.115, 0.4797], ["O", "2a", 0.1081, 0.7926, 0.6632], ["O", "2a", 0.3162, 0.3617, 0.6748], ["O", "2a", 0.3504, 0.6419, 0.2379], ["O", "2a", 0.341, 0.1742, 0.9682], ["O", "2a", 0.4427, 0.8129, 0.8608], ["O", "2a", 0.4799, 0.911, 0.5219]], "relaxed_in": "r²SCAN+rVV10", "starting_structure": "a measured one from the Crystallography Open Database"}, "values": {"refractive_index_at_long_wavelengths": 1.61, "electronic_permittivity": 2.6, "refractive_index_at_589_nm": 1.63, "refractive_index_at_589_nm_by_polarisation": {"along b": 1.61, "at 27° from c": 1.62, "at 30° from a": 1.66}, "birefringence_at_long_wavelengths": 0.049, "birefringence_at_589_nm": 0.053, "abbe_number": 57, "onset_of_direct_absorption_at_1_per_μm_eV": 6.37, "onset_above_band_gap_eV": 0.11, "onset_of_direct_absorption_at_10_per_μm_eV": 7.1, "direct_absorption_at_589_nm_per_μm": 0, "efficiency_of_an_ideal_solar_cell_0.5_μm_thick_by_direct_absorption_percent": 0.0}, "ground_state": {"method": "r²SCAN+rVV10", "program": "our DFT code", "energy_above_hull_meV_per_atom": 111, "magnetic_order_without_4f_moments": "none"}, "notes_on_the_results": {"notes": ["Every transition is moved up by 1.35 eV, which makes the least direct gap 6.25 eV, as in HSE06. That is also its band gap.", "The transition across r²SCAN+rVV10's least direct gap, at the zone-boundary point k = (0.5, 0, 0), is forbidden or nearly so: its Kane energy 2|p|²/m is under 0.01 eV. The first transition at that point whose mean Kane energy is 1 eV or more lies 1.37 eV higher.", "Some polarisation reaches 1 per μm at 6.35 eV, and at 6.53 eV all of them do, a spread of 0.18 eV. The first polarisation lies at 44° from c and the last along b, 90° apart.", "Up to 13 eV, the mean ε₂, smoothed, has peaks of 2.9 at 8.2 eV and 3.2 at 11.4 eV."], "on_the_method": {"known_error": "We have no test with 4f electrons held in the core, and in our tests on 54 other crystals with direct gaps over 1.2 eV, it missed the refractive index measured below the gap by 3% on average."}}, "run_times": {"this_property": ["Our DFT code, HSE06 single point with band energies (44 atoms, 12 k-points, bands at 8 k-points): 4.4 min on 16 vCPUs (AMD EPYC).", "Our DFT code, r²SCAN+rVV10 single point with independent-particle optics, 2 runs (44 atoms, 48 k-points): 31 s (1 k-point for the optics, 80 empty bands) and 3.9 min (113 empty bands) on 16 vCPUs (AMD EPYC).", "Together these used 2.3 vCPU-hours."]}}